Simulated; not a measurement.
{"formula": "MgSi2B12", "space_group": "Pnma", "property": "point defect", "of": {"defect": "P on Si's site", "site": ["Si", "4c", 0.4155, 0.25, 0.1012]}, "method": {"name": "r²SCAN supercell at one k-point, searched from several starting structures in PBEsol, corrected for its size, and set against HSE06's band edges", "program": "VASP 6.6.1, with our DFT code for the band edges and the permittivity, and pydefect 0.10.1 for the correction"}, "notes": ["Charges from +1 to −1 were calculated, in a supercell of 120 atoms whose images lie 10.4 Å apart. There, at one mean-value k-point, away from Γ, VASP relaxed twelve defect structures with PBEsol, and then, with r²SCAN, the best at each charge that the defect held. A relaxation stops, often at its first step in the second functional, once it is predicted to gain under 4 meV more in the first or 8 meV in the second, and that gain is counted. One that runs out of steps may have up to 50 meV left. The size correction (after Kumagai and Oba) uses a static permittivity of 9.2 to 11.9 by axis. Of two sites it is on the one that is lowest at a charge of +1, by 0.04 eV in PBEsol. Its other charges were started only there, and on another site its levels may differ.", "The remaining notes are on the crystal's structure and ground state.", "The gap in r²SCAN is typically 20 to 30% too narrow, by our tests."], "caution": "Some of these results are doubtful; see the notes after them.", "structure": {"cell": {"a": 11.003, "b": 6.113, "c": 8.377}, "sites": [["Mg", "4c", 0.0709, 0.25, 0.1589], ["Si", "4c", 0.0817, 0.25, 0.8679], ["Si", "4c", 0.4155, 0.25, 0.1012], ["B", "4c", 0.1007, 0.25, 0.4454], ["B", "4c", 0.1534, 0.25, 0.6487], ["B", "4c", 0.3526, 0.25, 0.3454], ["B", "4c", 0.403, 0.25, 0.5569], ["B", "8d", 0.1693, 0.5148, 0.9668], ["B", "8d", 0.1728, 0.017, 0.5301], ["B", "8d", 0.2082, 0.5919, 0.1662], ["B", "8d", 0.213, 0.091, 0.3335]], "relaxed_in": "r²SCAN", "starting_structure": "a measured one from the Crystallography Open Database"}, "values": {"host_band_gap_eV": 2.64, "stable_charges": [1, 0], "transition_levels": [{"charges": "+1/0", "above_valence_band_eV": 2.55, "below_conduction_band_eV": 0.09, "kind": "shallow donor"}], "formation_energy_with_fermi_level_at_valence_band_top_eV": {"+1": -0.6, "0": 1.95, "-1": 5.24}, "formation_energy_with_fermi_level_in_mid_gap_eV": 0.72, "growth_for_these_energies": {"favours_the_defect": "most", "chemical_potentials_from_elements_at_0_K_eV": {"P": -1.5, "Si": -0.04}, "in_equilibrium_with": ["solid MgB₇ from the Materials Project", "solid B₆P from the Materials Project", "solid Mg₃P₂ from the Materials Project"]}}, "ground_state": {"method": "r²SCAN", "program": "our DFT code", "energy_above_hull_meV_per_atom": 0, "magnetic_order": "none"}, "notes_on_the_results": {"notes": ["Aligned by the mean electrostatic potential, HSE06's valence-band top lies 0.44 eV below r²SCAN's, and its conduction-band bottom 0.08 eV above r²SCAN's, whose gap is 2.11 eV with the supercell's settings. Unless it is said below, a deep level stays put while those edges move, so its depth changes by that edge's shift.", "The level (+1/0) is shallow: no deeper state of its electron was found by a search that began in PBEsol, and a hydrogen-like model with a calculated band mass of 0.69 free-electron masses binds it by roughly 0.093 eV. No negative state was found to be stable in the gap (though the crossing (+1/−1) lies only 0.28 eV inside the conduction band).", "At a charge of +1, it has 4 B at 1.97 to 2.11 Å, where Si had 4 B at 1.99 to 2.16 Å.", "At a charge of −1 it or the atoms near it can rearrange, but the best such structure that was found misses being stable by 0.65 eV where it comes nearest: it has 3 B at 1.91 to 1.94 Å, where Si had 4 B at 1.99 to 2.16 Å (of which 1 B is now 3.02 Å away), and lies 0.7 Å off the site.", "At a charge of −1 the extra electrons spread widely from each of the search's usual starting structures that settled in PBEsol, whose conduction band lies too low. So four distorted starting structures were relaxed again at a k-point where that band lies 0.43 eV higher. The lowest structure that kept those electrons localised was relaxed in r²SCAN at the usual k-point, and kept them there too.", "With the Fermi level less than 0.60 eV above the valence-band top its energy is below zero, so it would form until it had pushed the Fermi level back.", "Only the nearest neighbours are listed, so longer bonds may be left out. HSE06 often makes so wide a gap too narrow, by a few tenths of an eV or, in the widest, by over 2 eV, so levels may lie further from one edge or both than is given, and one just inside the true gap may be missed. The edges' error also passes into the formation energies of charged states, and of those with a shallow or localised carrier."], "on_the_method": {"known_error": "Twenty donors' levels were 0.15 eV from measured ones on average, but the seven deeper than 0.1 eV were 0.4 off and the worst 1.4; formation energies were 0.5 eV off for Schottky and Frenkel pairs, nearly all in halides, and a like calculation of neutral oxygen vacancies was 0.8 eV off."}}, "run_times": {"this_property": ["Our DFT code, r²SCAN single point (60 atoms, 16 k-points): 11 s on 4 vCPUs (AMD EPYC).", "Our DFT code, HSE06 single point with band energies (60 atoms, 16 k-points, bands at 4 k-points): 3.1 min on 32 vCPUs (AMD EPYC).", "Our DFT code, r²SCAN single point with band energies (60 atoms, 54 k-points, bands at 4 k-points): 25 s on 16 vCPUs (Intel Xeon).", "Our DFT code, r²SCAN DFPT Γ-point phonons, permittivity and Born charges with their ground state (60 atoms, 36 k-points, further k-points of its own for the field's response): 2.7 min on 16 vCPUs (Intel Xeon).", "pydefect, finite-size charge corrections, 12 runs: 2 to 4 s each on 4 vCPUs, summing to 32 s.", "Its runs, timed or not, include those on the perfect crystal, and any on an element, but not those behind its hull of competing phases."]}}